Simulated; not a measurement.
{"conductor": "Au (fcc)", "space_group": "Fm-3m (225)", "shape": "a free-standing wire along [111]", "atoms_in_the_bare_cut's_repeat": "Au10", "nominal_diameter_nm_at_r²SCAN's_lattice": 0.56, "series": ["The wires of Au (fcc) along [111]"], "about": "The ballistic conductance counts the channels that are open along the current, with the atoms at rest. It's the most that this perfect periodic structure could pass, with ideal contacts, and isn't a resistivity: a real line conducts far less once it's longer than a mean free path, and roughness can scatter its surface's states most.", "method": "Plane-wave PAW DFT in VASP, in r²SCAN, PBEsol, RPBE and PBEsol+SOC, at 450 eV, with the datasets Au, about 11 Å of vacuum and no dipole correction. The structure is r²SCAN's, and in PBEsol and RPBE it's scaled evenly to that method's own bulk volume, without being relaxed again. PBEsol+SOC adds spin–orbit coupling to PBEsol's converged potential, without further self-consistency. The self-consistent run, which gives the work function, has a Gaussian smearing of 0.06 eV, and k-points that span 60 Å or more. In its fixed potential we took the bands and their slopes at 44 k-points in r²SCAN, on a mesh that is 8 times as fine near the Fermi level. Our own script then continued each level linearly across its cell of that mesh, found the chemical potential at 300 K, and averaged the number of open channels over the electrons' energies. The bulk's values are calculated likewise, along the same direction. The nominal diameter and cross-section are those of a cylinder that holds the conductor's atoms at the bulk's mean volume for an atom. The excess energy is at 0 K, over as much of the bulk crystal as its atoms make. 1 fΩ m² is 10⁻¹⁵ Ω m², and one quantum is 77.5 µS.", "structure_found_by": "Of the round cuts of about this diameter through the crystal, we took the one that breaks the fewest bonds for its girth, by a count of bonds and not by DFT. It keeps r²SCAN's bulk lattice along its axis, in the shortest repeat. PBEsol relaxed all its atoms, both as cut and from a shaken start with no symmetry. The shaken one ended no lower, to within 5 meV, so r²SCAN then relaxed the other. Longer repeats and other packings weren't searched, so it needn't be the lowest form, and a real wire might reconstruct or break up. r²SCAN's relaxation has 0.1 eV of smearing, and k-points that span 40 Å or more. With those it also tried a start with parallel moments and one with mixed signs. No moment of 0.1 μB stayed that lowers the cell by 3 meV, so the final runs start with no spin. r²SCAN was also searched again with its final run's settings, from parallel and mixed moments, and the lowest settled state is taken if it's over 3 meV lower, in that method alone and with no further relaxation.", "tests": "Our sums gave free electrons' exact conductance within 1% in one, two and three dimensions, but they can miscount at a node or a small gap, usually upwards, unless the mesh there is very fine. Several metals' bulk conductances are within about 1% of those that a second code, our DFT code, gave by another method, and CoSi's and CuAl2's within 3%. A finer mesh moved most tested bulks' by at most about 1%. In six wires, of Cu, Ru, Mo, NiAl, CoSi and NbAs, a cutoff of 600 eV, 5 Å more vacuum or denser k-points in the self-consistent run moved r²SCAN's conductance by at most 1.3%, its excess energy by 0.2% and its work function by 0.09 eV (2%). Two other settings matter more. ", "lab_check": "The conductance hasn't been checked against measurements. The work functions missed our check, on 24 clean faces of ten elements, in films of 1.5 nm or more, against Derry, Kern and Worth's recommended values (as arXiv:1902.07811 quotes them). On average r²SCAN's were 0.28 eV (5.9%) off, PBEsol's 0.20 eV (4.2%) and RPBE's 0.41 eV (8.7%), mostly too low, where our mark was 5%. Their changes between faces were 38 to 43% off, against a mark of 35%, though about 89% had the right sign.", "doubts": ["Some of these results are doubtful; see the notes after them."], "results": {"r²SCAN": {"ballistic_conductance_along": {"[111]": {"in_quanta_of_2e2_over_h": 3.0, "per_area_of_the_cross_section_per_fOhm_m2": 0.945, "the_bulk's_per_fOhm_m2": 0.844, "over_the_bulk's": 1.12, "quanta_with_the_chemical_potential_shifted_by_eV": {"-0.2": 2.96, "-0.1": 3.0, "+0.1": 3.0, "+0.2": 2.95}, "conductivity_over_the_bulk's_if_all_states_had_one_lifetime": 0.985}}, "density_of_states_at_the_chemical_potential_per_eV_and_atom_of_the_conductor": 0.248, "the_bulk's_density_of_states": 0.27, "work_function_eV": 5.17, "excess_energy_eV_per_atom": 0.911, "excess_energy_per_nominal_surface_J_m2": 1.16}, "PBEsol": {"lengths_scaled_by": 0.9891, "ballistic_conductance_along": {"[111]": {"in_quanta_of_2e2_over_h": 3.0, "per_area_of_the_cross_section_per_fOhm_m2": 0.966, "the_bulk's_per_fOhm_m2": 0.856, "over_the_bulk's": 1.13, "quanta_with_the_chemical_potential_shifted_by_eV": {"-0.2": 2.97, "-0.1": 2.99, "+0.1": 3.0, "+0.2": 2.88}, "conductivity_over_the_bulk's_if_all_states_had_one_lifetime": 0.989}}, "density_of_states_at_the_chemical_potential_per_eV_and_atom_of_the_conductor": 0.259, "the_bulk's_density_of_states": 0.284, "work_function_eV": 5.24, "excess_energy_eV_per_atom": 1.0, "excess_energy_per_nominal_surface_J_m2": 1.3}, "RPBE": {"lengths_scaled_by": 1.0173, "ballistic_conductance_along": {"[111]": {"in_quanta_of_2e2_over_h": 3.0, "per_area_of_the_cross_section_per_fOhm_m2": 0.913, "the_bulk's_per_fOhm_m2": 0.818, "over_the_bulk's": 1.12, "quanta_with_the_chemical_potential_shifted_by_eV": {"-0.2": 2.97, "-0.1": 2.99, "+0.1": 3.0, "+0.2": 2.89}, "conductivity_over_the_bulk's_if_all_states_had_one_lifetime": 0.977}}, "density_of_states_at_the_chemical_potential_per_eV_and_atom_of_the_conductor": 0.275, "the_bulk's_density_of_states": 0.295, "work_function_eV": 5.01, "excess_energy_eV_per_atom": 0.578, "excess_energy_per_nominal_surface_J_m2": 0.71}, "PBEsol+SOC": {"lengths_scaled_by": 0.9891, "ballistic_conductance_along": {"[111]": {"in_quanta_of_2e2_over_h": 3.0, "per_area_of_the_cross_section_per_fOhm_m2": 0.966, "the_bulk's_per_fOhm_m2": 0.855, "over_the_bulk's": 1.13, "quanta_with_the_chemical_potential_shifted_by_eV": {"-0.2": 2.93, "-0.1": 3.0, "+0.1": 2.97, "+0.2": 2.62}, "conductivity_over_the_bulk's_if_all_states_had_one_lifetime": 0.957}}, "density_of_states_at_the_chemical_potential_per_eV_and_atom_of_the_conductor": 0.287, "the_bulk's_density_of_states": 0.3}}, "agreement_on_the_conductance_per_area": {"[111]": {"range_across_methods_as_percent_of_their_mean": 6, "it_is": "above the bulk's in every method"}}, "inside_the_wire": {"about": "In r²SCAN. The shares of the conductance along [111] weigh each state by its projections on the atoms' spheres, which favour d orbitals.", "a_bond_joins_atoms_of_the_ideal_cut_within_A": 3.5, "percent_of_the_bulk's_bonds_lost": 50, "mean_change_in_a_bond's_length_percent": -1.4, "widest_distance_across_between_nuclei_A": 4.4, "percent_of_atoms_that_lost_a_bond": 100, "percent_of_the_conductance_on_those": 100}, "structure_in_r²SCAN": {"repeat_A": [[7.1486, 0.0, 0.0]], "currents'_directions": {"[111]": [1.0, 0.0, 0.0]}, "atoms_A": [["Au", 2.075, 4.727, 5.756], ["Au", 5.074, 3.323, 8.187], ["Au", 0.0, 2.651, 6.178], ["Au", 0.0, 5.399, 7.765], ["Au", 4.534, 3.276, 5.429], ["Au", 2.614, 2.315, 7.094], ["Au", 4.534, 5.735, 6.849], ["Au", 2.614, 4.774, 8.514], ["Au", 0.549, 2.936, 8.858], ["Au", -0.549, 5.114, 5.085]]}, "notes_on_the_results": {"doubts": ["An atom moved by 0.8 Å from the ideal cut, so this has partly rebuilt itself, and may no longer have the named faces or the crystal's packing."]}, "run_times": ["r²SCAN relaxation of a bulk crystal, in VASP, 2 runs (1 atoms): 11 to 29 s each on 16 vCPUs (AMD EPYC, Intel Xeon).", "r²SCAN bands of a bulk crystal, in VASP (1 atoms): 140 s on 16 vCPUs (AMD EPYC).", "PBEsol relaxation of a bulk crystal, in VASP, 2 runs (1 atoms): 5 to 12 s each on 16 vCPUs (AMD EPYC).", "PBEsol bands of a bulk crystal, in VASP (1 atoms): 50 s on 16 vCPUs (AMD EPYC).", "RPBE relaxation of a bulk crystal, in VASP, 2 runs (1 atoms): 8 to 11 s each on 16 vCPUs (AMD EPYC).", "RPBE bands of a bulk crystal, in VASP (1 atoms): 76 s on 16 vCPUs (Intel Xeon).", "PBEsol bands with spin–orbit coupling of a bulk crystal, in VASP (1 atoms): 169 s on 16 vCPUs (Intel Xeon).", "PBEsol relaxation of a wire, in VASP, 2 runs (10 atoms): 221 to 1,791 s each on 32 vCPUs (AMD EPYC).", "r²SCAN relaxation of a wire, in VASP (10 atoms): 95 s on 32 vCPUs (AMD EPYC).", "r²SCAN single point of a wire, in VASP, 4 runs (10 atoms): 97 to 169 s each on 32 vCPUs (AMD EPYC).", "r²SCAN bands of a wire, in VASP (10 atoms): 443 s on 32 vCPUs (AMD EPYC).", "r²SCAN single point of a bulk crystal, in VASP (1 atoms): 44 s on 16 vCPUs (Intel Xeon).", "PBEsol bands of a wire, in VASP (10 atoms): 158 s on 32 vCPUs (AMD EPYC).", "PBEsol single point of a bulk crystal, in VASP (1 atoms): 17 s on 16 vCPUs (Intel Xeon).", "RPBE bands of a wire, in VASP (10 atoms): 248 s on 32 vCPUs (AMD EPYC).", "RPBE single point of a bulk crystal, in VASP (1 atoms): 19 s on 16 vCPUs (Intel Xeon).", "PBEsol bands with spin–orbit coupling of a wire, in VASP (10 atoms): 897 s on 32 vCPUs (Intel Xeon)."]}